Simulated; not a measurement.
{"formula": "Sr2Pt6BP", "space_group": "R-3m", "property": "relaxed structure and formation energy", "method": {"name": "r²SCAN", "program": "our DFT code", "known_error": "On alloys and other crystals with few anions or none in our tests, it missed measured formation enthalpies by 0.05 eV per atom and volumes by 1.5% on average. Its competing phases and elements may have used any of our builds. Put on one zero, their energies agreed within 0.13 meV per atom in nine of ten, but about one magnetic run in fifty ended in another state."}, "notes": ["A learned potential took the relaxation's first steps, and DFT finished it. No distortion of lower symmetry was looked for, except any that an order of spins or orbitals brings, so the crystal may be unstable against one.", "The values with spin–orbit coupling rest on a further run, with no atom moved. All the others leave it out. In our tests on six compounds, our DFT code and VASP differed by 0.01 eV per atom on average in the coupling's effect on the formation energy.", "The hull is built from a list of measured and predicted phases of these elements, in the same method. Most of those were relaxed by a learned potential and then loosely by DFT, which in a few left the potential's cell as it was.", "In our tests the cohesive energies of 22 transition metals missed by 0.4 eV per atom on average, and a compound carries its elements' errors in proportion.", "The states at the Fermi level are averaged over about 0.1 eV.", "Our list of phases has no other structure of this formula, so none was compared."], "structure": {"cell": {"a": 5.954, "c": 17.487}, "sites": [["Sr", "6c", 0, 0, 0.2174], ["Pt", "18h", 0.1532, 0.8468, 0.6057], ["B", "3a", 0, 0, 0], ["P", "3b", 0, 0, 0.5]], "relaxed_in": "r²SCAN", "before_relaxation": {"source": "a calculated one from the Alexandria database", "space_group": "R-3m", "cell": {"a": 5.967, "c": 17.814}, "sites": [["Sr", "6c", 0, 0, 0.2177], ["Pt", "18h", 0.1547, 0.8453, 0.6049], ["B", "3a", 0, 0, 0], ["P", "3b", 0, 0, 0.5]]}}, "values": {"formation_energy_eV_per_atom": -0.794, "energy_above_hull_meV_per_atom": 59, "cohesive_energy_eV_per_atom": 5.52, "band_gap_eV": 0.0, "states_at_fermi_level_per_eV_per_atom": 0.32, "unenhanced_sommerfeld_coefficient_mJ_per_K2_per_mol_of_atoms": 0.75, "density_g_per_cm3": 12.88, "volume_Å3_per_atom": 17.89, "magnetic_order": "none", "formation_energy_with_spin_orbit_eV_per_atom": -0.75, "band_gap_with_spin_orbit_eV": 0.0, "states_at_fermi_level_with_spin_orbit_per_eV_per_atom": 0.31, "dimensions_of_bonding": 3, "is_polar": false, "nearest_neighbours_Å": {"Pt–B": 2.14, "Pt–P": 2.43, "Sr–Pt": 3.13}, "neighbours": {"Sr": "12 Pt (6 at 3.13, 3 at 3.31 and 3 at 3.47 Å), 3 P at 3.55 Å, 1 B at 3.80 Å and 3 Sr at 3.87 Å [3 more B at 3.99 Å]", "Pt": "1 B at 2.14 Å, 1 P at 2.43 Å (B–Pt–P 160°), 4 Pt (2 at 2.74 and 2 at 2.83 Å) and 4 Sr (2 at 3.13, 1 at 3.31 and 1 at 3.47 Å) [2 more Pt at 3.22 Å]", "B": "6 Pt at 2.14 Å [BPt₆ octahedron, angles 83 to 97°]", "P": "6 Pt at 2.43 Å and 6 Sr at 3.55 Å [PPt₆Sr₆ icosahedron]"}, "lowest_mixture_of_other_formulas": [{"formula": "SrPt3P", "space_group": "P4/nmm", "share_of_atoms": 0.438, "formation_energy_eV_per_atom": -0.937, "structure_is_from": "our own calculations"}, {"formula": "Sr3Pt7B2", "space_group": "R-3m", "share_of_atoms": 0.3, "formation_energy_eV_per_atom": -0.859, "structure_is_from": "OQMD"}, {"formula": "SrPt6B2", "space_group": "P6/mmm", "share_of_atoms": 0.225, "formation_energy_eV_per_atom": -0.614, "structure_is_by_analogy": true}, {"formula": "SrPtP", "space_group": "P2_13", "share_of_atoms": 0.037, "formation_energy_eV_per_atom": -1.261, "structure_is_by_analogy": true}], "energy_above_that_mixture_meV_per_atom": 59}, "notes_on_the_results": {"notes": ["Through its 3 P, Sr shares edges with 3 Sr, and corners with 9 Sr (Sr–P–Sr 114 to 180°). That count leaves out Pt and B.", "The formation energy is relative to fcc Sr (ferromagnetic in r²SCAN, unlike the real metal; the moments lower that metal by about 8 meV per Sr atom), fcc Pt, α-rhombohedral B and black P (measured enthalpies usually start from red P or else from white P, which lies higher).", "No lower state came from starting with parallel spins."]}, "run_times": {"relaxation_and_ground_state": ["The learned potential PET-MAD, first guess at the structure, which DFT may not use (10 atoms): 21 s on 4 vCPUs (AMD EPYC).", "Our DFT code, r²SCAN single point, 5 runs (10 atoms): from 8 s (200 k-points, light settings) to 20 s (675 k-points) on 4 vCPUs (AMD EPYC), summing to 65 s.", "Our DFT code, r²SCAN relaxation, 2 runs (10 atoms): 15 s (6×6×6 k-mesh, 9 steps) and 17 s (675 k-points, 6 steps) on 16 vCPUs (AMD EPYC).", "Our DFT code, r²SCAN single point with band energies (10 atoms, 320 k-points, bands at 162 k-points): 12 s on 16 vCPUs (AMD EPYC).", "Our DFT code, r²SCAN single point with density of states (10 atoms, 100 k-points, 800-point k-mesh for the density of states): 18 s on 4 vCPUs (AMD EPYC).", "Our DFT code, r²SCAN+SOC single point with density of states (10 atoms, 100 k-points, 800-point k-mesh for the density of states): 11 s on 16 vCPUs (AMD EPYC).", "Together these used 22 vCPU-minutes."]}}